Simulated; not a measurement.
{"formula": "Y2RhAl4Ge2", "space_group": "I4/mmm", "property": "Bader charges", "method": {"name": "r²SCAN, with Bader's analysis of the density", "program": "our DFT code", "known_error": "In our tests on over 100 crystals, our DFT code's and VASP's mean charges of an element differed by 0.01 e in the median, and by about 0.3 e at most, in perchlorates, where our DFT code's match a calculation with all the electrons."}, "notes": ["A Bader charge is not an oxidation state: in a salt it's usually smaller, and in an alloy it also counts how the atoms share the space.", "Our own script averages the atoms' charges, and gives any maximum of the density on a bond between two like atoms of a non-metal or metalloid to those atoms.", "Electrons between the atoms, as in an electride, count as an atom's unless the density has a maximum there."], "structure": {"cell": {"a": 4.188, "c": 19.566}, "sites": [["Y", "4e", 0, 0, 0.1848], ["Rh", "2a", 0, 0, 0], ["Al", "8g", 0, 0.5, 0.0683], ["Ge", "4e", 0, 0, 0.3366]], "relaxed_in": "r²SCAN", "starting_structure": "a calculated one, made by putting other elements into a structure from the Materials Project or the Crystallography Open Database and relaxing it with the learned potential PET-OMat"}, "values": {"mean_charges_e": {"Y": 1.54, "Rh": -4.79, "Al": 1.52, "Ge": -2.18}, "mean_basin_volumes_Å3": {"Y": 16.6, "Rh": 37.6, "Al": 9.2, "Ge": 32.0}}, "ground_state": {"method": "r²SCAN", "program": "our DFT code", "energy_above_hull_meV_per_atom": 0, "magnetic_order": "none"}, "run_times": {"this_property": ["Our DFT code, r²SCAN single point with Bader charges (9 atoms, 576 k-points): 22 s on 4 vCPUs (AMD EPYC)."]}}